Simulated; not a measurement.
{"formula": "InAl3As4", "space_group": "P-43m", "property": "a dopant's or impurity's charge states, levels and formation energy", "of": {"defect": "interstitial Ta"}, "series": ["Guests between the atoms in InAl3As4 (P-43m)", "Ta between the atoms in different crystals"], "results": {"r²SCAN": {"method": {"name": "r²SCAN supercell at one k-point, searched from several starting structures in PBEsol, corrected for its size, and set against HSE06's band edges, with the energies of the states that are stable or nearly so from a larger supercell of 96 atoms", "program": "VASP 6.6.1 for the supercells and the alignment of the band edges, and our DFT code for the host's permittivities, gap in HSE06 and competing phases, with our own scripts for the search, the relaxations and the size correction", "known_error": "As it's run here, against 10 measured levels of interstitials (all in Si or Ge), this method was 0.08 eV off on average, or 7% of the gap (18% at worst), where guessing mid-gap is 27% off. Any that it didn't find in the gap (2) count as at its edge. That passed our mark. As it's run here, against 33 measured levels of 4d and 5d metals on a site (21 in Si or Ge), this method was 0.18 eV off on average, or 14% of the gap (35% at worst), and mostly too high, where guessing mid-gap is 26% off. Any that it didn't find in the gap (5) count as at its edge. That passed our mark. The tests of the method as it's run here weren't blind: the calculation, and our rules for which values count, were refined after results on those cases had been seen, though nothing was fitted to them. Formation energies were checked only for 8 interstitial 3d metals in Si, and were 0.43 eV (16%) from measured ones on average, and mostly too low.", "formation_energies": "They are VASP's, all lowered by 0.04 eV, which is our DFT code's difference from it on single points at a charge of +2, each with its own elements. That is because VASP's PAW files here are lighter."}, "values": {"host_band_gap_in_HSE06_eV": 2.15, "stable_charges": [2, 1, 0, -1], "transition_levels": [{"charges": "+2/+1", "above_valence_band_eV": 1.1, "below_conduction_band_eV": 1.05}, {"charges": "+1/0", "above_valence_band_eV": 1.55, "below_conduction_band_eV": 0.6}, {"charges": "0/-1", "above_valence_band_eV": 2.03, "below_conduction_band_eV": 0.12}], "formation_energy_with_fermi_level_at_valence_band_top_eV": {"+5": 2.66, "+4": 2.55, "+3": 2.23, "+2": 2.16, "+1": 3.27, "0": 4.82, "-1": 6.85}, "formation_energy_with_fermi_level_in_mid_gap_eV": 4.31, "growth_for_these_energies": {"favours_the_defect": "most", "chemical_potentials_from_elements_at_0_K_eV": {"Ta": -0.49}, "in_equilibrium_with": ["the phases into which the crystal would decompose, in its place", "elemental In", "solid InAs from the Materials Project", "solid TaAs from the Materials Project"]}, "unpaired_electrons": {"+2": 3, "+1": 2, "0": 1, "-1": 0}, "capture_of_a_carrier": {"charge_before": 1, "captures": "hole", "zero_phonon_line_eV": 1.1, "relaxation_energy_eV": 0.18, "mean_phonon_energy_meV": 30, "huang_rhys_factor": 6.1, "classical_barrier_to_nonradiative_capture_eV": 1.16, "emission_peak_if_radiative_eV": 0.92, "emission_width_at_300_K_eV": 0.24}}, "bader_charges": {"method": "Bader's partition of r²SCAN's density in our DFT code, on VASP's structures and spins, in units of e. They are usually much smaller than formal charges.", "by_the_cell's_charge": {"+2": {"guest": 0.74, "nearest_neighbours": [{"element": "In", "count": 1, "mean_charge": 0.74, "in_the_perfect_crystal": 0.83}, {"element": "Al", "count": 3, "mean_charge": 2.07, "in_the_perfect_crystal": 2.09}, {"element": "As", "count": 6, "mean_charge": -1.7, "in_the_perfect_crystal": -1.78}]}, "+1": {"guest": 0.48, "nearest_neighbours": [{"element": "In", "count": 1, "mean_charge": 0.67, "in_the_perfect_crystal": 0.83}, {"element": "Al", "count": 3, "mean_charge": 2.07, "in_the_perfect_crystal": 2.09}, {"element": "As", "count": 6, "mean_charge": -1.73, "in_the_perfect_crystal": -1.78}]}, "0": {"guest": 0.17, "nearest_neighbours": [{"element": "In", "count": 1, "mean_charge": 0.64, "in_the_perfect_crystal": 0.83}, {"element": "Al", "count": 3, "mean_charge": 2.06, "in_the_perfect_crystal": 2.09}, {"element": "As", "count": 6, "mean_charge": -1.75, "in_the_perfect_crystal": -1.78}]}, "−1": {"guest": -0.1, "nearest_neighbours": [{"element": "In", "count": 1, "mean_charge": 0.59, "in_the_perfect_crystal": 0.83}, {"element": "Al", "count": 3, "mean_charge": 2.06, "in_the_perfect_crystal": 2.09}, {"element": "As", "count": 6, "mean_charge": -1.78, "in_the_perfect_crystal": -1.78}]}}}, "second_code": {"method": "Our DFT code repeated the stable states in r²SCAN as single points on VASP's structures and spins, with its own PAW files and its own energies of the elements. It then searched each for a lower electronic state, with the spin free and the atoms held. The structures, the band edges, any change in a larger supercell and any hydrogen-like estimate are taken from the first calculation, so those aren't checked.", "levels_above_valence_band": {"(+2/+1)": {"VASP_eV": 1.1, "dft_eV": 1.11, "difference_as_percent_of_the_gap": 0.5}, "(+1/0)": {"VASP_eV": 1.55, "dft_eV": 1.56, "difference_as_percent_of_the_gap": 0.3}, "(0/−1)": {"VASP_eV": 2.03, "dft_eV": 2.04, "difference_as_percent_of_the_gap": 0.3}}, "formation_energy_from_the_elements_in_mid_gap": {"VASP_eV": 3.87, "dft_eV": 3.83, "difference_as_percent": -1.1}, "search_by_charge": {"+2": "It found no state more than 0.05 eV lower.", "+1": "It found no state more than 0.05 eV lower.", "0": "It found no state more than 0.05 eV lower.", "−1": "It found no state more than 0.05 eV lower."}}, "g0w0": {"method": "Our DFT code ran G₀W₀ from r²SCAN, without spin–orbit coupling, on the host's own cell, with a k-mesh of 3×3×3, and on the defect's closed shells, with the supercell's 48 sites and one k-point. A closed shell's quasiparticle gives the level with the atoms held, and our own code corrects that for the cell's size, taking its charge as a point. VASP's energy of the relaxation that follows is added where an electron leaves, and subtracted where one arrives. A level that takes several electrons at once is the mean of its steps. These levels weren't converged in the cell's size or checked against measurements, and a d or f level can depend strongly on the functional from which G₀W₀ starts.", "host's_gap_eV": 2.34, "levels": {"(0/−1)": {"r²SCAN's_level_as_percent_of_HSE06's_gap": 94, "G₀W₀'s_level_above_its_valence_band_eV": 2.15, "as_percent_of_its_gap": 92, "steps": [{"from_charge": -1, "to_charge": 0, "G₀W₀'s_level_with_the_atoms_held_eV": 2.03, "r²SCAN's_relaxation_energy_eV": 0.14, "change_in_a_larger_supercell_eV": -0.02}]}}}}, "HSE06": {"method": {"name": "HSE06 supercell at one k-point, with the atoms relaxed from where r²SCAN left them after a search in PBEsol, and corrected for its size, with r²SCAN's changes of energy in a larger supercell of 96 atoms", "program": "Our DFT code, after the semilocal runs in VASP 6.6.1, with our own scripts for the search, the relaxations and the size correction", "known_error": "As it's run here, against 9 measured levels of interstitials (all in Si or Ge), this method was 0.13 eV off on average, or 12% of the gap (28% at worst), where guessing mid-gap is 26% off. Any that it didn't find in the gap (2) count as at its edge. That missed our pass mark, since it lacked over a fifth of the levels. It gave no value for 1 more. As it's run here, against 33 measured levels of 4d and 5d metals on a site (21 in Si or Ge), this method was 0.12 eV off on average, or 10% of the gap (32% at worst), and mostly too high, where guessing mid-gap is 26% off. Any that it didn't find in the gap (6) count as at its edge. That passed our mark. The tests of the method as it's run here weren't blind: the calculation, and our rules for which values count, were refined after results on those cases had been seen, though nothing was fitted to them."}, "values": {"host_band_gap_eV": 2.15, "stable_charges": [2, 1, 0, -1], "transition_levels": [{"charges": "+2/+1", "above_valence_band_eV": 1.13, "below_conduction_band_eV": 1.02}, {"charges": "+1/0", "above_valence_band_eV": 1.58, "below_conduction_band_eV": 0.57}, {"charges": "0/-1", "above_valence_band_eV": 2.06, "below_conduction_band_eV": 0.1}], "capture_of_a_carrier": {"charge_before": 1, "captures": "hole", "zero_phonon_line_eV": 1.13, "relaxation_energy_eV": 0.17, "mean_phonon_energy_meV": 32, "huang_rhys_factor": 5.4, "classical_barrier_to_nonradiative_capture_eV": 1.3, "emission_peak_if_radiative_eV": 0.95, "emission_width_at_300_K_eV": 0.24}}}, "DD-RSH-CAM": {"method": {"name": "DD-RSH-CAM supercell at one k-point, with the atoms relaxed from where r²SCAN left them after a search in PBEsol, and corrected for its size, with r²SCAN's changes of energy in a larger supercell of 96 atoms", "program": "Our DFT code, after the semilocal runs in VASP 6.6.1, with our own scripts for the search, the relaxations and the size correction", "known_error": "As it's run here, against 9 measured levels of interstitials (all in Si or Ge), this method was 0.23 eV off on average, or 20% of the gap (54% at worst), and mostly too high, where guessing mid-gap is 26% off. Any that it didn't find in the gap (2) count as at its edge. That missed our pass mark, since it lacked over a fifth of the levels. It gave no value for 1 more. As it's run here, against 31 measured levels of 4d and 5d metals on a site (21 in Si or Ge), this method was 0.17 eV off on average, or 13% of the gap (32% at worst), and mostly too high, where guessing mid-gap is 25% off. Any that it didn't find in the gap (6) count as at its edge. That passed our mark. It gave no value for 2 more. The tests of the method as it's run here weren't blind: the calculation, and our rules for which values count, were refined after results on those cases had been seen, though nothing was fitted to them."}, "values": {"host_band_gap_eV": 2.26, "stable_charges": [2, 1, 0, -1], "transition_levels": [{"charges": "+2/+1", "above_valence_band_eV": 1.19, "below_conduction_band_eV": 1.06}, {"charges": "+1/0", "above_valence_band_eV": 1.62, "below_conduction_band_eV": 0.63}, {"charges": "0/-1", "above_valence_band_eV": 2.09, "below_conduction_band_eV": 0.17}], "capture_of_a_carrier": {"charge_before": 1, "captures": "hole", "zero_phonon_line_eV": 1.19, "relaxation_energy_eV": 0.16, "mean_phonon_energy_meV": 33, "huang_rhys_factor": 5.0, "classical_barrier_to_nonradiative_capture_eV": 1.66, "emission_peak_if_radiative_eV": 1.03, "emission_width_at_300_K_eV": 0.23}}}}, "agreement": "The functionals r²SCAN, HSE06 and DD-RSH-CAM agree that this defect can turn positive (a donor level) or negative (an acceptor level), and that it is stable at a charge of +2, +1, 0 and −1. A level counts here however deep it is, and needn't dope the crystal. Of the levels that can be compared, (0/−1) differs most: r²SCAN, HSE06 and DD-RSH-CAM put it 94%, 96% and 92% of the way up their gaps, and differ by 4% of the gap. These results aren't independent: the hybrids start from r²SCAN's structures and spins, or from each other's, and try no other charge, and r²SCAN takes HSE06's band edges.", "formation_energy_from_the_elements_in_mid_gap": {"about": "The guest comes from its element at 0 K, and any atom that it replaces returns to its own, so no compound limits their chemical potentials. The Fermi level is in the middle of HSE06's gap, and each method has its own lowest charge there. The elements have r²SCAN's structures and magnetic orders in each method, but for weak moments and moves worth under 0.05 eV, and any change that r²SCAN found in a larger supercell is added in each. Unless it's noted otherwise, the r²SCAN and rev-vdW-DF2 values are VASP's, shifted by our DFT code's difference from it on single points in r²SCAN. The HSE06 value comes from the same code and supercells as its levels, with no dispersion forces. The rev-vdW-DF2 value comes from single points in VASP on r²SCAN's structures and spins, at each charge within 0.5 eV of the lowest in r²SCAN. HSE06's and rev-vdW-DF2's formation energies haven't been checked against measurements. The charge in mid-gap is +2 in r²SCAN, +2 in HSE06, +1 in rev-vdW-DF2. HSE06's value rests on elemental Ta, and a hybrid is poorly suited to a metal with partly filled d bands.", "r²SCAN": {"program": "VASP, shifted towards our DFT code", "charge": 2, "energy_eV": 3.83}, "HSE06": {"program": "our DFT code", "charge": 2, "energy_eV": 3.72, "by_charge_with_fermi_level_at_valence_band_top_eV": {"+2": 1.57, "+1": 2.7, "0": 4.28, "−1": 6.34}}, "rev-vdW-DF2": {"program": "VASP, shifted towards our DFT code", "charge": 1, "energy_eV": 3.98}, "agreement": {"on_the_sign": "they agree", "spread_eV": 0.26, "spread_as_percent_of_the_mean_size": 7}}, "explaining_quantities": {"about": "These are for the first supercell, and the charges that came out stable, except those whose energy is only an estimate. Each functional relaxes from the last one's structure, and stops once it's predicted to gain under 8 meV more (16 in r²SCAN, after its first step), so distances may be a few hundredths of an Å off its own minimum, or still the last one's. One k-point can split bonds that should be equal, by as much as 6% for a soft centre in a narrow gap, and so a splitting of that size doesn't show a real distortion. A guest's move off its site may be false too. Orbitals are Kohn–Sham ones at the supercell's one k-point, which misses the band edges, and count from that functional's own valence-band top with no correction for the cell's charge, so they aren't transition levels. The nearest atoms needn't all be bonded.", "host_band_edges_on_r²SCAN's_structure_with_the_mean_potentials_aligned": {"r²SCAN": {"valence_band_top_eV": 0.0, "conduction_band_bottom_eV": 1.87}, "HSE06": {"valence_band_top_eV": -0.21, "conduction_band_bottom_eV": 1.94}}, "host_static_permittivity_in_r²SCAN_principal_values": [11.2, 11.2, 11.2], "r²SCAN": {"moments_and_shares": "within VASP's atomic spheres", "by_charge": {"+2": {"nearest_atoms_Å": {"Al": [2.69, 2.7, 2.7], "In": [2.82], "As": [2.82, 2.82, 2.83, 2.91, 2.91, 2.91]}, "largest_move_of_a_host_atom_Å": 0.31, "the_cell's_moment_μB": 3, "moment_on_the_guest_μB": 1.54, "highest_filled_orbital": {"eV": 0.29, "percent_on_the_guest": 58}, "lowest_empty_orbital": {"eV": 1.41, "percent_on_the_guest": 55}}, "+1": {"nearest_atoms_Å": {"Al": [2.62, 2.7, 2.7], "In": [2.75], "As": [2.82, 2.83, 2.84, 2.91, 2.92, 3.01]}, "largest_move_of_a_host_atom_Å": 0.27, "the_cell's_moment_μB": 2, "moment_on_the_guest_μB": 1.03, "highest_filled_orbital": {"eV": 1.06, "percent_on_the_guest": 57}, "lowest_empty_orbital": {"eV": 1.6, "percent_on_the_guest": 58}}, "0": {"nearest_atoms_Å": {"Al": [2.61, 2.63, 2.63], "In": [2.74], "As": [2.82, 2.82, 2.89, 2.94, 2.94, 2.99]}, "largest_move_of_a_host_atom_Å": 0.24, "the_cell's_moment_μB": 1, "moment_on_the_guest_μB": 0.54, "highest_filled_orbital": {"eV": 1.28, "percent_on_the_guest": 63}, "lowest_empty_orbital": {"eV": 1.9, "percent_on_the_guest": 60}}, "-1": {"nearest_atoms_Å": {"Al": [2.59, 2.59, 2.6], "In": [2.71], "As": [2.86, 2.87, 2.87, 2.93, 2.97, 2.98]}, "largest_move_of_a_host_atom_Å": 0.22, "the_cell's_moment_μB": 0, "highest_filled_orbital": {"eV": 1.51, "percent_on_the_guest": 64}, "lowest_empty_orbital": {"eV": 2.3, "percent_on_the_guest": 19}}}}, "HSE06": {"moments_and_shares": "Hirshfeld's and Voronoi's, in our DFT code", "by_charge": {"+2": {"nearest_atoms_Å": {"Al": [2.71, 2.72, 2.72], "As": [2.8, 2.8, 2.8, 2.88, 2.88, 2.89], "In": [2.84]}, "largest_move_of_a_host_atom_Å": 0.32, "the_cell's_moment_μB": 3, "moment_on_the_guest_μB": 1.79, "highest_filled_orbital": {"eV": 0.27, "percent_on_the_guest": 40}, "lowest_empty_orbital": {"eV": 1.85, "percent_on_the_guest": 29}}, "+1": {"nearest_atoms_Å": {"Al": [2.62, 2.72, 2.72], "In": [2.77], "As": [2.8, 2.81, 2.81, 2.89, 2.9, 2.99]}, "largest_move_of_a_host_atom_Å": 0.28, "the_cell's_moment_μB": 2, "moment_on_the_guest_μB": 1.21, "highest_filled_orbital": {"eV": 1.1, "percent_on_the_guest": 37}, "lowest_empty_orbital": {"eV": 2.02, "percent_on_the_guest": 25}}, "0": {"nearest_atoms_Å": {"Al": [2.63, 2.64, 2.64], "In": [2.76], "As": [2.8, 2.81, 2.87, 2.92, 2.92, 2.98]}, "largest_move_of_a_host_atom_Å": 0.25, "the_cell's_moment_μB": 1, "moment_on_the_guest_μB": 0.62, "highest_filled_orbital": {"eV": 1.31, "percent_on_the_guest": 38}, "lowest_empty_orbital": {"eV": 2.35, "percent_on_the_guest": 33}}, "-1": {"nearest_atoms_Å": {"Al": [2.6, 2.6, 2.61], "In": [2.74], "As": [2.85, 2.85, 2.86, 2.93, 2.96, 2.96]}, "largest_move_of_a_host_atom_Å": 0.24, "the_cell's_moment_μB": 0, "highest_filled_orbital": {"eV": 1.52, "percent_on_the_guest": 40}, "lowest_empty_orbital": {"eV": 2.61, "percent_on_the_guest": 7}}}}, "DD-RSH-CAM": {"moments_and_shares": "Hirshfeld's and Voronoi's, in our DFT code", "by_charge": {"+2": {"nearest_atoms_Å": {"Al": [2.71, 2.72, 2.72], "As": [2.79, 2.8, 2.8, 2.88, 2.88, 2.89], "In": [2.86]}, "largest_move_of_a_host_atom_Å": 0.33, "the_cell's_moment_μB": 3, "moment_on_the_guest_μB": 1.81, "highest_filled_orbital": {"eV": 0.2, "percent_on_the_guest": 39}, "lowest_empty_orbital": {"eV": 1.98, "percent_on_the_guest": 28}}, "+1": {"nearest_atoms_Å": {"Al": [2.63, 2.72, 2.72], "As": [2.79, 2.8, 2.8, 2.89, 2.9, 2.98], "In": [2.79]}, "largest_move_of_a_host_atom_Å": 0.29, "the_cell's_moment_μB": 2, "moment_on_the_guest_μB": 1.23, "highest_filled_orbital": {"eV": 1.1, "percent_on_the_guest": 37}, "lowest_empty_orbital": {"eV": 2.12, "percent_on_the_guest": 24}}, "0": {"nearest_atoms_Å": {"Al": [2.63, 2.64, 2.65], "In": [2.78], "As": [2.8, 2.8, 2.86, 2.92, 2.92, 2.98]}, "largest_move_of_a_host_atom_Å": 0.27, "the_cell's_moment_μB": 1, "moment_on_the_guest_μB": 0.65, "highest_filled_orbital": {"eV": 1.29, "percent_on_the_guest": 37}, "lowest_empty_orbital": {"eV": 2.46, "percent_on_the_guest": 33}}, "-1": {"nearest_atoms_Å": {"Al": [2.6, 2.6, 2.61], "In": [2.76], "As": [2.84, 2.84, 2.84, 2.92, 2.96, 2.96]}, "largest_move_of_a_host_atom_Å": 0.25, "the_cell's_moment_μB": 0, "highest_filled_orbital": {"eV": 1.47, "percent_on_the_guest": 40}, "lowest_empty_orbital": {"eV": 2.71, "percent_on_the_guest": 7}}}}}, "structure": {"host": {"relaxed_in": "r²SCAN", "relaxed_by": "our DFT code", "cell": {"a": 5.781}, "sites": [["In", "1a", 0, 0, 0], ["Al", "3c", 0, 0.5, 0.5], ["As", "4e", 0.2605, 0.2605, 0.2605]], "starting_structure": "an ordered model of a disordered alloy, made by putting other elements into a structure from the Materials Project or the Crystallography Open Database and relaxing it with the learned potential PET-OMat"}, "defect_in_r²SCAN": {"supercell_vectors_Å": [[-5.781, -5.781, 5.781], [-5.781, 5.781, 5.781], [-5.781, 0.0, -11.561]], "the_16_nearest_atoms_from_the_guest_by_charge_Å": {"+2": [["Al", -1.55, -1.55, 1.56], ["Al", -1.57, 1.56, -1.55], ["Al", 1.56, 1.56, 1.56], ["In", 1.62, -1.62, -1.63], ["As", -0.04, 2.82, 0.05], ["As", -2.82, 0.03, 0.04], ["As", -0.02, 0.04, 2.83], ["As", -0.09, 0.05, -2.91], ["As", -0.06, -2.91, 0.06], ["As", 2.91, 0.05, 0.07], ["As", -2.71, 2.73, 2.71], ["Al", 1.43, 1.43, -4.33], ["Al", -1.46, -4.31, -1.46], ["Al", 1.47, -4.31, 1.46], ["Al", -1.42, 1.42, 4.35], ["Al", 4.32, -1.47, 1.46]], "+1": [["Al", -1.48, -1.55, 1.5], ["Al", -1.56, 1.56, -1.55], ["Al", 1.56, 1.56, 1.56], ["In", 1.55, -1.65, -1.57], ["As", -0.06, 2.81, 0.06], ["As", -2.82, 0.08, 0.04], ["As", -0.02, 0.08, 2.83], ["As", 2.91, 0.1, 0.08], ["As", -0.1, 0.09, -2.92], ["As", -0.09, -3.01, 0.08], ["Al", 4.3, -1.44, 1.45], ["As", -2.75, 2.76, 2.74], ["Al", 1.44, 1.45, -4.32], ["Al", -1.46, -1.44, -4.32], ["In", -4.32, -1.47, -1.46], ["Al", 4.33, 1.45, -1.43]], "0": [["Al", -1.48, -1.55, 1.49], ["Al", -1.5, 1.56, -1.5], ["Al", 1.51, 1.56, 1.49], ["In", 1.56, -1.62, -1.56], ["As", -2.82, 0.06, 0.06], ["As", -0.02, 0.06, 2.82], ["As", -0.06, 2.88, 0.07], ["As", -0.1, 0.08, -2.93], ["As", 2.94, 0.08, 0.08], ["As", -0.08, -2.99, 0.08], ["Al", 1.42, 1.45, -4.32], ["As", -2.75, 2.77, 2.75], ["In", -4.31, -1.48, -1.44], ["Al", -1.4, 1.44, 4.33], ["Al", 4.32, -1.45, 1.44], ["Al", 4.33, 1.45, -1.42]], "-1": [["Al", -1.5, -1.46, 1.52], ["Al", -1.5, 1.5, -1.49], ["Al", 1.49, 1.5, 1.51], ["In", 1.58, -1.53, -1.59], ["As", -2.86, 0.08, 0.09], ["As", -0.06, 0.08, 2.87], ["As", -0.06, 2.87, 0.07], ["As", -0.08, -2.93, 0.08], ["As", 2.97, 0.11, 0.11], ["As", -0.12, 0.11, -2.97], ["Al", -1.44, -4.3, -1.44], ["Al", 1.44, -4.3, 1.44], ["In", -4.32, -1.44, -1.44], ["Al", 1.43, 1.45, -4.32], ["Al", 4.32, -1.43, 1.46], ["Al", 4.33, 1.45, -1.42]]}}}, "notes": {"on all the methods": ["Charges from +5 to −1 were calculated, in a supercell of 48 atoms whose images lie 10.0 Å apart. There, at one mean-value k-point, away from Γ, VASP relaxed 225 defect structures with PBEsol, and then, with r²SCAN, the best at each charge that the defect held. A relaxation stops, often at its first step in the second functional, once it is predicted to gain under 4 meV more in the first or 8 meV in the second (16 after its first step), and that gain is counted. One that runs out of steps may have up to 50 meV left. The size correction (after Kumagai and Oba) uses a static permittivity of 11.2. Of the structures in PBEsol, 168 began from random places, at charges of +5, +4, +3, +2, +1, 0 and −1. An earlier best structure at each such charge was also relaxed further in PBEsol, towards a tolerance of 0.2 meV. Where PBEsol left other forms near the best there, the lowest few were relaxed in r²SCAN too. Last, five in PBEsol began from the best structure of a nearby charge. That stage found no clearly lower state that is counted.", "Only its likeliest places and some random ones were calculated, so a lower one may have been missed.", "A guest that takes a host atom's site, and leaves that atom between the others, can count as this defect too, but the search often misses such forms. The values aren't compared with those of the two as separate defects, which may cost less.", "Only the nearest neighbours are listed, so longer bonds may be left out.", "Every value leaves out spin–orbit coupling, which in r²SCAN narrows the host's gap by 0.10 eV (5%). It is strong in the 5d shell of Ta, so any level or spin that involves that shell is less sure.", "The host was relaxed with its symmetry kept. On a coarser k-mesh that both codes took, VASP's gap with the supercell's PAW files differs from our DFT code's in HSE06 by +0.001 eV (+0.0%), and in DD-RSH-CAM by +0.015 eV (+0.7%).", "DD-RSH-CAM's share of exact exchange comes from the electronic permittivity in r²SCAN, and wasn't made self-consistent. Fitted to the screening in the random-phase approximation on r²SCAN's bands, its inverse range is 1.19 Å⁻¹.", "The search can still miss a lower structure. In 91 settled defects of a random sample, twelve further random starting structures at each charge that they held lowered the least energy at some Fermi level by over 0.1 eV in 11, in r²SCAN's first supercell. The median of those falls was 0.4 eV (17% of the gap), and the largest 1.9 eV. Counting unstable charges too, 27 of 424 states fell by over 0.1 eV. This record's search had one more round than was tested there, and how often that still misses a structure wasn't measured.", "To scale any error here, 0.1 eV is 4.6% of this crystal's gap in HSE06. The tests and other runs of ours that the methods' notes cite mostly used earlier builds of the programs."], "on r²SCAN": ["Aligned by the mean electrostatic potential, HSE06's valence-band top lies 0.21 eV below r²SCAN's, and its conduction-band bottom 0.07 eV above r²SCAN's, whose gap is 1.87 eV with the supercell's settings. Unless it is said below, a deep level stays put while those edges move, so its depth changes by that edge's shift.", "With r²SCAN, VASP also relaxed the states that are stable or nearly so in a larger supercell, of 96 atoms whose images lie 14.2 Å apart, and corrected them likewise. That changed their energies by +0.06 eV at +3, +0.02 eV at +2, +0.05 eV at +1, +0.07 eV at 0 and +0.05 eV at −1. The results include those changes, while the structures and the relaxation that follows a capture are the first cell's. Any other charge takes the change of the nearest one that was repeated. Counting from the valence-band top, the first cell alone gave (+2/+1) at 1.07 eV; (+1/0) at 1.54 eV; (0/−1) at 2.05 eV.", "At a charge of +2, with three unpaired electrons and 83% of the atoms' spin on one Ta, it has 3 Al at 2.70 Å, 1 In at 2.82 Å and 6 As at 2.82 to 2.91 Å. At a charge of +1, with two unpaired electrons and 83% of the atoms' spin on one Ta, it has 3 Al at 2.62 to 2.70 Å, 1 In at 2.75 Å and 6 As at 2.82 to 3.01 Å. At a charge of 0, with one unpaired electron and 82% of the atoms' spin on one Ta, it has 3 Al at 2.63 Å, 1 In at 2.74 Å and 6 As at 2.82 to 2.99 Å. At a charge of −1, it has 3 Al at 2.59 Å, 1 In at 2.71 Å and 6 As at 2.86 to 2.98 Å.", "At a charge of +5 it or the atoms near it can rearrange, but the best such structure that was found misses being stable by 0.50 eV where it comes nearest: it has 4 As at 2.45 Å.", "These energies put the crystal 11 meV per atom above its competing phases of other formulas, which is within the functional's error, so it is taken as level with them, which narrows the chemical potentials' range or fixes them. From its element at 0 K, whatever else that would form, it costs 0.49 eV less.", "At a charge of +1 the defect can capture a hole from the valence-band top, which frees 1.10 eV. The atoms then move, by 2.0 amu^½ Å in mass-weighted distance, and give 0.18 eV to phonons, so the emission peaks at 0.92 eV. Of that relaxation, 0.05 eV is the correction for the cell's size, mostly for the ions' polarisation beyond it. The motion and its forces are only those within the cell. By the forces that set off that motion, the phonons' mean energy is 30 meV, and so the Huang–Rhys factor is 6.1. That makes the band 0.17 eV wide at half its height in the cold, and 0.24 eV at 300 K. The two states' parabolas cross 1.2 eV up, which is the classical barrier to capture without light. Any error in HSE06's gap passes into these energies. Stiff modes rule the phonons' mean energy, so the Huang–Rhys factor is a lower bound. This isn't the light of a transition within Ta's own d or f shells, which wasn't calculated. In our tests of an earlier version of this method in GaN, emission peaks were 0.15 to 0.9 eV too low, or 4 to 26% of its gap.", "Where Ta has a partly filled d or f shell, its levels are less sure, since r²SCAN misplaces such a shell.", "The size correction reaches 4.5 eV in the first supercell, so the energy at a charge of +5, +4 and +3 is less sure.", "The chemical potentials rest on energies at 0 K in r²SCAN, by our DFT code, of the elements, the host and any competing phases, each relaxed within its symmetry and searched for lower magnetic states in small cells. Those phases were picked from lists of known and predicted crystals by earlier calculations and learned potentials' estimates, so one may have been missed. Unmeasured cells that seem to be only the host with a little of the guest weren't counted."], "on HSE06": ["Our DFT code then relaxed the perfect cell and seven of the defect's structures in HSE06, on the same lattice. The perfect cell's atoms moved by up to 0.01 Å, which gained 0.00 eV, and the defect's structures were given the same moves beforehand. The valence-band top and the gap of 2.15 eV are HSE06's by our DFT code for the crystal's own cell, whose atoms were relaxed likewise, but on a k-mesh and with its symmetry kept. That hardly changed the gap.", "At each structure's end our DFT code searched for a lower electronic state, with the net spin free. The atoms were held in that search, so it can miss a state that is lower only once they have moved. For the states that count it found none more than 0.03 eV lower.", "With r²SCAN, VASP also relaxed the states that are stable or nearly so in a larger supercell, of 96 atoms whose images lie 14.2 Å apart, and corrected them likewise. That changed their energies by +0.06 eV at +3, +0.02 eV at +2, +0.05 eV at +1, +0.07 eV at 0 and +0.05 eV at −1. HSE06 wasn't run in that cell, and its energies at those charges are given the same changes. Any other charge takes the change of the nearest one that was repeated.", "As the Fermi level rises through the gap, the defect's charge goes from +2 to +1, then 0, then −1. (+2/+1) lies 1.13 eV above the valence-band top and 1.02 eV below the conduction-band bottom. (+1/0) lies 1.58 eV above the valence-band top and 0.57 eV below the conduction-band bottom. (0/−1) lies 2.06 eV above the valence-band top and 0.10 eV below the conduction-band bottom.", "Counting from the valence-band top, the study from r²SCAN's energies, in the same gap, has (+2/+1) at 1.10 eV; (+1/0) at 1.55 eV; (0/−1) at 2.03 eV.", "At a charge of +2, with three unpaired electrons and 60% of the atoms' spin on one Ta, it has 3 Al at 2.72 Å, 6 As at 2.80 to 2.89 Å and 1 In at 2.84 Å. At a charge of +1, with two unpaired electrons and 60% of the atoms' spin on one Ta, it has 3 Al at 2.62 to 2.72 Å, 1 In at 2.77 Å and 6 As at 2.80 to 2.99 Å. At a charge of 0, with one unpaired electron and 61% of the atoms' spin on one Ta, it has 3 Al at 2.64 Å, 1 In at 2.76 Å and 6 As at 2.80 to 2.98 Å. At a charge of −1, it has 3 Al at 2.60 Å, 1 In at 2.74 Å and 6 As at 2.85 to 2.96 Å.", "At a charge of +5 it can rearrange, but the best such structure that was found misses being stable by 0.65 eV where it comes nearest: it has 4 As at 2.47 Å.", "The defect's own relaxation in HSE06 gained 0.01 eV at +5, 0.01 eV at +4, 0.02 eV at +3, 0.02 eV at +2, 0.02 eV at +1, 0.01 eV at 0 and 0.01 eV at −1.", "At a charge of +1 the defect can capture a hole from the valence-band top, which frees 1.13 eV. The atoms then move, by 2.1 amu^½ Å in mass-weighted distance, and give 0.17 eV to phonons, so the emission peaks at 0.95 eV. Of that relaxation, 0.05 eV is the correction for the cell's size, mostly for the ions' polarisation beyond it. The motion and its forces are only those within the cell. By the forces that set off that motion, the phonons' mean energy is 32 meV, and so the Huang–Rhys factor is 5.4. That makes the band 0.18 eV wide at half its height in the cold, and 0.24 eV at 300 K. The two states' parabolas cross 1.3 eV up, which is the classical barrier to capture without light. Any error in HSE06's gap passes into these energies. Stiff modes rule the phonons' mean energy, so the Huang–Rhys factor is a lower bound. This isn't the light of a transition within Ta's own d or f shells, which wasn't calculated. This hybrid's light, as it's calculated here, wasn't checked against measurement.", "Where Ta has a partly filled d or f shell, its levels are less sure, since its starting structures and spins come from semilocal functionals, and a hybrid too can misplace such a shell.", "The level (0/−1) lies so near the conduction-band bottom that the charge −1 may not be stable."], "on DD-RSH-CAM": ["Our DFT code then relaxed the perfect cell and seven of the defect's structures in DD-RSH-CAM, on the same lattice. The perfect cell's atoms hardly moved. The valence-band top and the gap of 2.26 eV are DD-RSH-CAM's by our DFT code for the crystal's own cell, whose atoms were relaxed likewise, but on a k-mesh and with its symmetry kept. That hardly changed the gap. DD-RSH-CAM's share of exact exchange falls from 100% at short range to 11% at long range, which is the inverse of the crystal's electronic permittivity, and is half way between at 0.4 Å.", "At each structure's end our DFT code searched for a lower electronic state, with the net spin free. The atoms were held in that search, so it can miss a state that is lower only once they have moved. For the states that count it found none more than 0.03 eV lower.", "With r²SCAN, VASP also relaxed the states that are stable or nearly so in a larger supercell, of 96 atoms whose images lie 14.2 Å apart, and corrected them likewise. That changed their energies by +0.06 eV at +3, +0.02 eV at +2, +0.05 eV at +1, +0.07 eV at 0 and +0.05 eV at −1. DD-RSH-CAM wasn't run in that cell, and its energies at those charges are given the same changes. Any other charge takes the change of the nearest one that was repeated.", "As the Fermi level rises through the gap, the defect's charge goes from +2 to +1, then 0, then −1. (+2/+1) lies 1.19 eV above the valence-band top and 1.06 eV below the conduction-band bottom. (+1/0) lies 1.62 eV above the valence-band top and 0.63 eV below the conduction-band bottom. (0/−1) lies 2.09 eV above the valence-band top and 0.17 eV below the conduction-band bottom.", "Counting from the valence-band top, the study from r²SCAN's energies, in HSE06's gap of 2.2 eV, has (+2/+1) at 1.10 eV; (+1/0) at 1.55 eV; (0/−1) at 2.03 eV. That puts (+2/+1) 1.05 eV, (+1/0) 0.60 eV and (0/−1) 0.12 eV below HSE06's conduction-band bottom.", "At a charge of +2, with three unpaired electrons and 60% of the atoms' spin on one Ta, it has 3 Al at 2.72 Å, 6 As at 2.79 to 2.89 Å and 1 In at 2.86 Å. At a charge of +1, with two unpaired electrons and 61% of the atoms' spin on one Ta, it has 3 Al at 2.63 to 2.72 Å, 1 In at 2.79 Å and 6 As at 2.79 to 2.98 Å. At a charge of 0, with one unpaired electron and 62% of the atoms' spin on one Ta, it has 3 Al at 2.64 Å, 1 In at 2.78 Å and 6 As at 2.80 to 2.98 Å. At a charge of −1, it has 3 Al at 2.60 Å, 1 In at 2.76 Å and 6 As at 2.84 to 2.96 Å.", "At a charge of +5 it can rearrange, but the best such structure that was found misses being stable by 0.65 eV where it comes nearest: it has 4 As at 2.46 Å.", "The defect's own relaxation in DD-RSH-CAM gained 0.01 eV at +5, 0.01 eV at +4, 0.02 eV at +3, 0.02 eV at +2, 0.02 eV at +1, 0.01 eV at 0 and 0.01 eV at −1.", "At a charge of +1 the defect can capture a hole from the valence-band top, which frees 1.19 eV. The atoms then move, by 2.0 amu^½ Å in mass-weighted distance, and give 0.16 eV to phonons, so the emission peaks at 1.03 eV. Of that relaxation, 0.05 eV is the correction for the cell's size, mostly for the ions' polarisation beyond it. The motion and its forces are only those within the cell. By the forces that set off that motion, the phonons' mean energy is 33 meV, and so the Huang–Rhys factor is 5.0. That makes the band 0.17 eV wide at half its height in the cold, and 0.23 eV at 300 K. The two states' parabolas cross 1.7 eV up, which is the classical barrier to capture without light. Any error in DD-RSH-CAM's gap passes into these energies. Stiff modes rule the phonons' mean energy, so the Huang–Rhys factor is a lower bound. This isn't the light of a transition within Ta's own d or f shells, which wasn't calculated. This hybrid's light, as it's calculated here, wasn't checked against measurement.", "Where Ta has a partly filled d or f shell, its levels are less sure, since its starting structures and spins come from semilocal functionals, and a hybrid too can misplace such a shell."]}, "run_times": ["HSE06 single point, with a search for lower states, in our DFT code, 2 runs (48 to 49 atoms): 124 to 169 s each on 8 vCPUs (AMD EPYC, Intel Xeon).", "HSE06 relaxation, with a search for lower states, in our DFT code, 8 runs (48 to 49 atoms): 80 to 1,505 s each on 8 vCPUs (AMD EPYC, Intel Xeon).", "HSE06 band edges of the host in our DFT code, 2 runs (8 atoms): 7 to 12 s each on 16 vCPUs (AMD EPYC).", "HSE06 relaxation of the host's own cell in our DFT code (8 atoms): 13 s on 8 vCPUs (AMD EPYC).", "DD-RSH-CAM single point, with a search for lower states, in our DFT code, 2 runs (48 to 49 atoms): 121 to 181 s each on 8 vCPUs (AMD EPYC).", "DD-RSH-CAM relaxation, with a search for lower states, in our DFT code, 8 runs (48 to 49 atoms): 56 to 1,139 s each on 8 vCPUs (AMD EPYC, Intel Xeon).", "DD-RSH-CAM band edges of the host in our DFT code, 2 runs (8 atoms): 8 to 15 s each on 16 vCPUs (AMD EPYC).", "DD-RSH-CAM relaxation of the host's own cell in our DFT code (8 atoms): 19 s on 8 vCPUs (AMD EPYC).", "HSE06 single point of a reference in our DFT code (1 atoms): 13 s on 8 vCPUs (AMD EPYC).", "r²SCAN single point, with a search for lower states, in our DFT code, 5 runs (48 to 49 atoms): 37 to 132 s each on 8 vCPUs (AMD EPYC, Intel Xeon).", "r²SCAN single point of a reference in our DFT code (1 atoms): 4 s on 8 vCPUs (AMD EPYC).", "G₀W₀ of the host in our DFT code (8 atoms): 47 s on 16 vCPUs (Intel Xeon).", "G₀W₀ of a doped supercell in our DFT code (49 atoms): 88 s on 16 vCPUs (Intel Xeon)."]}